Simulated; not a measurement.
{"formula": "HfZr2Ir2In3", "space_group": "Amm2", "property": "optical response and colour of a metal", "method": {"name": "r²SCAN", "program": "dft", "known_error": "In our tests on 21 metals, its reflectance near 633 nm missed the measured one by 4 percentage points in the median, but by 19 to 28 in copper, TiN and AuAl₂, and in an earlier test by 38 in VN."}, "notes": ["The spectrum is that of independent particles, without local fields or spin–orbit coupling. The free electrons' damping isn't calculated, but taken as 0.1 eV. The transitions between bands are smeared by 0.1 eV, and their lifetimes, which would smooth peaks and dips, are left out.", "A reflectance is a flat surface's at normal incidence, and the colour is that of its mirror reflection in daylight. They and ε are means over polarisations. The film is free-standing and has that mean ε, and the sunlight is AM1.5G. The sphere is far smaller than the wavelength, and a value for a range is a mean over photon energy.", "The lowest plasmon is taken as the first energy at which ε₁ rises through zero with an ε₂ under 2, or under 5 if that zero is sharp. The strongest peak of energy loss can lie far higher. Over 8 eV ε₁ often grazes zero, so the plasmon can be many eV wide, and another zero could have counted. Its energy hasn't been tested against measurement."], "structure": {"cell": {"a": 3.283, "b": 12.987, "c": 7.51}, "sites": [["Hf", "2a", 0, 0, 0], ["Zr", "4d", 0, 0.2109, 0.3654], ["Ir", "4e", 0.5, 0.1653, 0.0756], ["In", "2b", 0.5, 0, 0.3459], ["In", "4e", 0.5, 0.1156, 0.6929]], "relaxed_in": "r²SCAN", "starting_structure": "a calculated one from the Open Quantum Materials Database"}, "values": {"unscreened_plasma_energy_of_free_electrons_eV": 3.36, "least_unscreened_plasma_energy_over_polarisations_eV": 2.16, "polarisation_of_plasmon_and_onset": "along a", "lowest_plasmon_eV": 14.75, "interband_onset_eV": null, "reflectance_percent": {"450 nm": 53, "550 nm": 59, "633 nm": 57, "650 nm": 57}, "permittivity_at_633_nm": {"ε1": 2.2, "ε2": 27}, "interband_ε2": {"0.5 eV": 39, "0.75 eV": 44, "1 eV": 53, "1.25 eV": 39, "1.5 eV": 29, "2 eV": 27, "3 eV": 15, "5 eV": 12}, "colour_CIELAB": {"L*": 80, "a*": -2, "b*": 5, "C*": 5}, "sunlight_absorbed_by_an_opaque_piece_percent": 41, "daylight_through_a_10_nm_film_percent": 18, "width_of_hyperbolic_range_eV": 0.06, "absorption_of_a_small_sphere_in_water_um2_per_um3": {"400 to 700 nm": 13, "700 to 1350 nm": 4.1}, "mean_interband_ε2_from_800_to_2500_nm": 42}, "ground_state": {"method": "r²SCAN", "program": "dft", "energy_above_hull_meV_per_atom": 0, "magnetic_order": "none"}, "notes_on_the_results": {"notes": ["The free electrons' plasma energy is 3.36 eV (4.9 along a, 2.2 along b and 2.2 along c). The plasmon is given for light polarised along a, where the crystal conducts best. That polarisation's ε₁ first rises through zero at 1.46 eV, but with an ε₂ of 21 that is too damped to count as a plasmon. The lowest zero that is sharp, or has little loss, is the plasmon at 14.75 eV.", "Up to 8 eV, the mean ε₂ of the transitions between bands has a local peak of 52 at 1.0 eV. For light polarised along a, the ε₂ of the transitions between bands is already over 1 at 0.3 eV, the lowest energy that is looked at, so no onset is given. A clear window, in which it stays under 1 just above the plasmon, is looked for only where the plasmon lies under 5 eV.", "At 633 nm, by axis, ε is 4.1 + 24i along a, −0.31 + 29i along b and 2.9 + 28i along c. Depending on the polarisation, it reflects 54% along a, 60% along b and 57% along c, a contrast of 5 points by the unrounded values.", "The absorption of a small sphere of it in water has no strong, clear peak between 0.5 and 5 eV, but rises to 43 μm² per μm³ by 5 eV. The sphere's plasmon needs ε₁ near −3.5 and a small ε₂.", "From 0.38 eV to 0.44 eV the crystal is hyperbolic: ε₁ is negative for one polarisation and positive for another, and in both larger in size than ε₂. The loss matters least at 0.41 eV, where ε is −86 + 74i along a, 40 + 38i along b and 37 + 31i along c. Its lower end is set by the positive ε₁, and just beyond it ε is 30 + 32i along c. Its upper end is set by the negative ε₁, and just beyond it ε is −67 + 70i along a."]}, "run_times": {"this_property": ["r²SCAN single point with independent-particle optics (8 atoms, 396 k-points, 99-point k-mesh for the optics, 136 bands, k·p interpolation between the k-points): 1.9 min on 4 vCPUs (AMD EPYC)."]}}